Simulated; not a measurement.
{"formula": "Pd2RuTe6", "space_group": "Pnnm", "property": "plasma frequency and Fermi velocity", "method": {"name": "r²SCAN+rVV10", "program": "The DFT code and BoltzTraP2 26.3.1", "known_error": "In our tests on 28 metals, its plasma frequencies missed the measured ones by 13% in the median and were mostly too high, most of all in the magnets Fe and FeSn, at 1.7 and 2.6 times the measured."}, "notes": ["BoltzTraP2 interpolated the bands from 1482 irreducible k-points. The sums over the Fermi surface are at 300 K, without spin–orbit coupling. The plasma frequency is Drude's, unscreened. All electrons are taken to have one mean free path λ, which isn't calculated. Correlations that make electrons heavier are left out."], "values": {"plasma_frequency_eV": 2.28, "rms_fermi_velocity_1e5_m_per_s": 3.66, "resistivity_times_mean_free_path_1e-16_ohm_m2": 37.5, "lowest_plasma_frequency_eV": 2.09, "highest_plasma_frequency_eV": 2.37, "resistivity_times_mean_free_path_along_best_axis_1e-16_ohm_m2": 34.7, "resistivity_times_mean_free_path_along_worst_axis_1e-16_ohm_m2": 40.7}, "structure": {"cell": {"a": 5.263, "b": 7.003, "c": 11.865}, "sites": [["Pd", "4e", 0, 0, 0.1742], ["Ru", "2c", 0, 0.5, 0], ["Te", "4g", 0.2696, 0.1807, 0], ["Te", "8h", 0.2281, 0.1822, 0.3477]], "relaxed_in": "r²SCAN+rVV10", "starting_structure": "a calculated one from the Alexandria database"}, "ground_state": {"method": "r²SCAN+rVV10", "program": "dft", "energy_above_hull_meV_per_atom": 79, "magnetic_order": "none"}, "notes_on_the_results": {"notes": ["The plasma frequency is 2.37 eV along c, 2.36 along b and 2.09 along a, with a root mean square of 2.28. On their own k-mesh, these sums have 0.36 states per eV and atom at the Fermi level.", "The resistivity times λ is 34.7 × 10⁻¹⁶ Ω m² along b, 37.7 along c and 40.7 along a, with a harmonic mean of 37.5."]}, "run_times": {"this_property": ["r²SCAN+rVV10 single point with band energies, 10 runs (18 atoms, 96 k-points): from 20 s (bands at 40 k-points) to 2.3 min (bands at 320 k-points) on 16 vCPUs (Intel Xeon), summing to 15 min.", "BoltzTraP2, band interpolation and Boltzmann transport, 5 runs (18 atoms, 7 bands): from 3 s (40 irreducible k-points) to 15 s (1,482 irreducible k-points) on 4 vCPUs (AMD EPYC), summing to 30 s.", "Together these used 4.0 vCPU-hours."]}}